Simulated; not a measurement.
{"formula": "Na2InMoF8", "space_group": "Cmmm", "property": "refractive index and optical absorption", "method": {"name": "r²SCAN+U by independent particles, moved to HSE06's gap, without excitons, local fields, phonons or spin–orbit coupling", "program": "dft", "known_error": "We have no test on magnets, and in our tests on 54 other crystals with direct gaps over 1.2 eV, it missed the refractive index measured below the gap by 3% on average."}, "notes": ["In a magnet one shift for all transitions is crude, and those within an ion's own shell, which colour many such crystals, are missing.", "Spin–orbit coupling, which is left out, may change the gap and this spectrum.", "The onsets share the error of HSE06's gap. In our one test on a magnet of a 4d or 5d metal HSE06's gap was about 2 eV wider than the measured one, and in 44 magnetic insulators of 3d metals it missed by 0.7 eV on average.", "The remaining notes are on the crystal's structure and ground state.", "The gap in r²SCAN+U may be too narrow, but a U on Mo or W can also open a gap in a crystal that is really a metal.", "r²SCAN+U can choose the wrong magnetic order, or give one to a crystal that really has none."], "caution": "Some of these results are doubtful; see the notes after them.", "structure": {"cell": {"a": 7.009, "b": 7.2, "c": 6.728}, "sites": [["Na", "4k", 0, 0, 0.2527], ["In", "2b", 0.5, 0, 0], ["Mo", "2c", 0.5, 0, 0.5], ["F", "4g", 0.2123, 0, 0], ["F", "4h", 0.211, 0, 0.5], ["F", "8n", 0, 0.32, 0.2533]], "relaxed_in": "r²SCAN+U (U = 2.7 eV on Mo)", "starting_structure": "a calculated one from the Alexandria database"}, "values": {"refractive_index_at_long_wavelengths": 1.49, "electronic_permittivity": 2.21, "refractive_index_at_589_nm": 1.5, "refractive_index_at_589_nm_by_polarisation": {"along a": 1.52, "along b": 1.47, "along c": 1.52}, "birefringence_at_long_wavelengths": 0.048, "birefringence_at_589_nm": 0.051, "abbe_number": 56, "onset_of_direct_absorption_at_1_per_μm_eV": 4.83, "onset_above_band_gap_eV": 1.75, "onset_of_direct_absorption_at_10_per_μm_eV": 7.19, "direct_absorption_at_589_nm_per_μm": 0, "efficiency_of_an_ideal_solar_cell_0.5_μm_thick_by_direct_absorption_percent": 0.1}, "ground_state": {"method": "r²SCAN+U", "program": "dft", "energy_above_hull_meV_per_atom": 18, "magnetic_order": "ferromagnetic", "kind_of_order_is_decided_in_this_method": false}, "notes_on_the_results": {"notes": ["Every transition is moved up by 0.19 eV, which makes the least direct gap 3.28 eV, as in HSE06. The band gap in HSE06 is 3.08 eV, and without a phonon or the flip of a spin nothing is absorbed between the two.", "The transition across r²SCAN+U's least direct gap, at Γ, is forbidden or nearly so: its Kane energy 2|p|²/m is under 0.01 eV. No transition at that point up to 3.0 eV higher has a mean Kane energy of 1 eV.", "Direct absorption that is under 1 per μm, but can still matter in a thick piece, begins at the least direct gap of 3.28 eV.", "Some polarisation reaches 1 per μm at 4.66 eV, but from 5.82 to 6.24 eV none does, and only at 6.58 eV do they all. By axis, it is first reached at 6.58 eV along a, 6.24 eV along b and 4.66 eV along c. In between, the strongest absorption falls back to 0.02 per μm, at 6.10 eV.", "Up to 10 eV, the mean ε₂, smoothed by 0.1 eV, has peaks of 1.7 at 8.4 eV and 2.3 at 9.2 eV.", "Sunlight (AM1.5G) offers 1.4 mA/cm² above the band gap of 3.08 eV, of which a film 500 nm thick on a mirror, with no reflection at its front, absorbs 0.0 by direct transitions. With only the radiative loss of a perfect absorber with that gap, a film's efficiency would be 0.1%.", "A weaker band lies below the main absorption, and the onset at 1 per μm may be either's.", "The remaining notes are on the crystal's structure and ground state.", "The magnetic order is undecided, since the lowest states are too close to rank with confidence."]}, "run_times": {"this_property": ["HSE06 single point with band energies (12 atoms, 32 k-points, bands at 1 k-point, spin-polarised): 12 s on 16 vCPUs (AMD EPYC).", "PBEsol+U single point (12 atoms, 3×3×3 k-mesh, spin-polarised): 11 s on 4 vCPUs (Intel Xeon).", "HSE06 single point (12 atoms, 32 k-points, spin-polarised): 18 s on 16 vCPUs (Intel Xeon).", "r²SCAN+U single point with independent-particle optics (12 atoms, 256 k-points, 94 bands, k·p interpolation between the k-points, spin-polarised): 58 s on 16 vCPUs (Intel Xeon).", "r²SCAN+U single point with independent-particle optics (12 atoms, 256 k-points, 1 k-point for the optics, 25 empty bands, spin-polarised): 10 s on 16 vCPUs (AMD EPYC).", "Together these used 27 vCPU-minutes."]}}